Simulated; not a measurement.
{"formula": "Cu9ZnAl2", "space_group": "P4/mmm", "property": "Bader charges", "method": {"name": "r²SCAN, with Bader's analysis of the density", "program": "our DFT code", "known_error": "In our tests on over 100 crystals, our DFT code's and VASP's mean charges of an element differed by 0.01 e in the median, and by about 0.3 e at most, in perchlorates, where our DFT code's match a calculation with all the electrons."}, "notes": ["Sites are numbered by element in the order of the structure's list, and are given only where an element's atoms differ by 0.05 e or more.", "A Bader charge is not an oxidation state: in a salt it's usually smaller, and in an alloy it also counts how the atoms share the space.", "Our own script averages the atoms' charges, and gives any maximum of the density on a bond between two like atoms of a non-metal or metalloid to those atoms.", "Electrons between the atoms, as in an electride, count as an atom's unless the density has a maximum there."], "structure": {"cell": {"a": 3.631, "c": 10.941}, "sites": [["Cu", "1a", 0, 0, 0], ["Cu", "2e", 0, 0.5, 0.5], ["Cu", "2g", 0, 0, 0.3325], ["Cu", "4i", 0, 0.5, 0.1662], ["Zn", "1c", 0.5, 0.5, 0], ["Al", "2h", 0.5, 0.5, 0.3324]], "relaxed_in": "r²SCAN", "starting_structure": "a calculated one from the Alexandria database"}, "values": {"mean_charges_e": {"Cu": -0.38, "Zn": 0.22, "Al": 1.62}, "charges_of_unlike_sites_e": {"Cu1": -0.08, "Cu2": -0.52, "Cu3": -0.54, "Cu4": -0.31}, "mean_basin_volumes_Å3": {"Cu": 13.1, "Zn": 11.7, "Al": 7.2}}, "ground_state": {"method": "r²SCAN", "program": "our DFT code", "energy_above_hull_meV_per_atom": 7, "magnetic_order": "none"}, "run_times": {"this_property": ["Our DFT code, r²SCAN single point with Bader charges (12 atoms, 588 k-points): 43 s on 4 vCPUs (AMD EPYC)."]}}